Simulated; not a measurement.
{"formula": "FeP4O11", "space_group": "P-1", "property": "orbital make-up of the electronic states", "method": {"name": "r²SCAN+U (U = 2.5 eV on Fe), with Löwdin's projections of the states", "program": "our DFT code", "known_error": "In our tests on eleven compounds of Cr to Ni, VASP's U, which acts on other orbitals than our DFT code's, gave the d states 1 to 9 points more of the valence edge, in one made the lowest empty state another band's, and moved the d states' centre up by up to 0.4 eV and the anion's p down by up to 0.6 in the five where those were compared, while another choice of orbitals often changes a share by 10 to 60% of itself."}, "notes": ["Our DFT code projects the states on free atoms' orbitals, made orthogonal by Löwdin's method, and our own script averages over energy, so counts and shares are approximate.", "A shell's centre is the mean energy of the middle 80% of its filled states, over all its element's atoms, and its marks are the means around their 10% and 90% points. Its count includes its share of the bonds, so a formally empty shell has one too.", "Energies are from the valence-band top, and states are counted down to −12 eV. A shell may have gaps between its marks, so its centre is a mean and needn't be a level. Weight in a distant band can pull a mark far out, and the centre too.", "The U lowers the filled states of the shell that it acts on and raises the empty ones, so these figures depend on its size.", "The shares of the highest filled and the lowest empty state are means over any states that are degenerate with them. Those within 0.3 eV can differ, since a flatter band nearby can outweigh that state.", "The rest of the states lies in shells that aren't named, such as most elements' outer s, or in no orbital, as between the atoms. At the lowest empty state it is so large that the named shells are a poor description. Most metals' empty p shells aren't projected on, so their neighbours' counts and shares take in part of that weight.", "The remaining notes are on the crystal's structure and ground state.", "In our tests on oxides, the gap in r²SCAN with a U missed measured ones by 0.5 eV on average, and was about as often too wide as too narrow.", "r²SCAN+U can choose the wrong magnetic order, or give one to a crystal that really has none."], "caution": "Some of these results are doubtful; see the notes after them.", "structure": {"cell": {"a": 9.208, "b": 9.269, "c": 10.697, "alpha": 108.88, "beta": 107.73, "gamma": 91.01}, "sites": [["Fe", "2i", 0.2272, 0.2689, 0.0017], ["Fe", "2i", 0.2561, 0.7814, 0.5197], ["P", "2i", 0.09, 0.4466, 0.2527], ["P", "2i", 0.098, 0.2272, 0.4099], ["P", "2i", 0.0976, 0.904, 0.2595], ["P", "2i", 0.2369, 0.5759, 0.8855], ["P", "2i", 0.2641, 0.9126, 0.0569], ["P", "2i", 0.4148, 0.1122, 0.7866], ["P", "2i", 0.4313, 0.25, 0.5727], ["P", "2i", 0.4404, 0.5874, 0.7238], ["O", "2i", 0.0304, 0.7621, 0.5367], ["O", "2i", 0.0543, 0.1888, 0.8026], ["O", "2i", 0.0807, 0.3336, 0.1146], ["O", "2i", 0.0853, 0.0851, 0.2765], ["O", "2i", 0.0873, 0.5315, 0.7535], ["O", "2i", 0.1396, 0.3661, 0.3707], ["O", "2i", 0.1818, 0.8566, 0.1426], ["O", "2i", 0.1864, 0.5963, 0.3162], ["O", "2i", 0.1985, 0.0301, 0.0016], ["O", "2i", 0.2078, 0.9095, 0.3948], ["O", "2i", 0.2376, 0.512, 0.9936], ["O", "2i", 0.2497, 0.2282, 0.5309], ["O", "2i", 0.2642, 0.7587, 0.9358], ["O", "2i", 0.2933, 0.9855, 0.6917], ["O", "2i", 0.3149, 0.64, 0.6314], ["O", "2i", 0.3669, 0.5258, 0.8207], ["O", "2i", 0.3907, 0.2357, 0.9045], ["O", "2i", 0.412, 0.3155, 0.1913], ["O", "2i", 0.4358, 0.9638, 0.1511], ["O", "2i", 0.4789, 0.4272, 0.6311], ["O", "2i", 0.4846, 0.1964, 0.7014], ["O", "2i", 0.4941, 0.1761, 0.461]], "relaxed_in": "r²SCAN+U (U = 2.5 eV on Fe)", "starting_structure": "a measured one from the Crystallography Open Database"}, "values": {"filled_shells": {"Fe 3d": {"electrons_per_atom": 6.1, "centre_eV": -3.21, "lower_mark_eV": -6.4, "upper_mark_eV": -0.3}, "P 3p": {"electrons_per_atom": 0.9, "centre_eV": -7.7, "lower_mark_eV": -11.4, "upper_mark_eV": -4.0}, "O 2p": {"electrons_per_atom": 4.7, "centre_eV": -5.53, "lower_mark_eV": -8.8, "upper_mark_eV": -3.2}}, "shares_within_0.3_eV_of_the_valence_band_top_percent": {"Fe 3d": 93, "O 2p": 5, "P 3p": 1, "the rest": 1}, "shares_within_0.3_eV_of_the_conduction_band_bottom_percent": {"Fe 3d": 86, "O 2p": 2, "P 3p": 2, "the rest": 10}, "shares_of_the_highest_filled_state_percent": {"Fe 3d": 94, "O 2p": 5, "P 3p": 1, "the rest": 1}, "shares_of_the_lowest_empty_state_percent": {"O 2p": 6, "Fe 3d": 5, "the rest": 88}}, "ground_state": {"method": "r²SCAN+U", "program": "our DFT code", "energy_above_hull_meV_per_atom": 0, "magnetic_order": "ferrimagnetic", "kind_of_order_is_decided_in_this_method": false}, "notes_on_the_results": {"notes": ["What a shell has below the lowest energy that is counted, as in the 2s bands of N, O and F, is left out, so its count can be short. That limit may run through a band here, so the marks and centres of P 3p may depend on it.", "The remaining notes are on the crystal's structure and ground state.", "The magnetic order is undecided, since the lowest states are too close to rank with confidence. Its opposed Fe moments are equal, as in an antiferromagnet, and it counts as ferrimagnetic only because no symmetry relates their sites.", "The electrons with a U may settle in several states, and this is the lowest that a search found in this cell."]}, "run_times": {"this_property": ["Our DFT code, r²SCAN+U single point with density of states (64 atoms, 3×3×3 k-mesh, 294-point k-mesh for the density of states, spin-polarised): 14 min on 16 vCPUs (AMD EPYC)."]}}